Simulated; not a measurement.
{"film": "amorphous In–Ga–Zn oxide (In:Ga:Zn = 1:3:2)", "defect": "one added H", "series": "Added H atoms in amorphous In–Ga–Zn oxide (In:Ga:Zn = 1:3:2), from site to site", "method": "Plane-wave PAW DFT in our DFT code, at the one k-point (¼, ¼, ¼) and at the film's own fixed lattice. r²SCAN found the structures, with the middle of a smooth cutoff at 330 eV in the searches and then at 540 eV. HSE06, DD-PBE0 and HISS are single points at those structures, at 510 eV. DD-PBE0 has 1/ε∞ = 0.294 of exact exchange, by the film's calculated ε∞, and HISS is a double range-separated hybrid. An even number of electrons was relaxed without spin, and then tested for a lower magnetic state in r²SCAN, but in the hybrids only at saddles with a narrow gap. \"HSE06, relaxed\" is no single point, but has each structure converged again in HSE06. At each charge DFT relaxed starting structures about the site, and for a full shell that stayed there a learned potential proposed more. The lowest form at the site was taken, which needn't be the lowest in the cell. Where hops were searched, it then settled, step by step, into any lower minimum that it reaches with its electrons kept, either over less than 0.2 eV or, if that minimum is no hop away, by a way no higher than its lowest hop. Values are for the settled form unless they say otherwise. H was searched throughout one sphere, of radius 3.5 Å about an O, so its forms lie at different places. At +1 it's a hydroxyl. At −1 it was searched as H⁻ on metal, and separately as a hydroxyl beside two electrons that metals trap within 4.2 Å of the H, and a level takes the lower of those in each method unless it says otherwise. That second search mostly began by drawing two metals together as the O between them made way. It had no learned potential, hops or settling, so how fast its form arises is unknown, and charge 0 wasn't started from it. A formation energy has the Fermi level at the conduction edge, counts O from ½O₂ and H from ½H₂ at rest, and has Kumagai and Oba's correction for a charge's images. A level (q/q′) is the Fermi level at which those charges tie. Levels are counted from the same method's conduction edge in the perfect cell, with its atoms at rest, so a negative one is in the gap and a positive one in the band. That edge is at Γ, from a 2×2×2 mesh. Electrons that spread over more than a quarter of the atoms are the band's, and give no value. Atoms' shares and charges, lengths and harmonic wavenumbers are r²SCAN's. A free energy adds the ideal gas and three modes for each atom that comes or goes, and no other change in the film's vibrations or edges. To see whether the glass itself had relaxed, each full shell's form was undone, with any missing O put back in the best of up to 25 holes. A form one hop away wasn't, and may include such a gain. It's the end of one of the lowest few hops, and others may end lower. In, Ga and Zn count as bonded to O within 2.65, 2.35 and 2.5 Å, and to H within 2.45, 2.2 and 2.25. A bond to O is broken or made if it passes that by 0.15 Å on both sides. Coordinates are in Å from the O, the vacant site, the H or the middle of two H.", "film's_making": "The film is modelled by 8 cubic, periodic and stoichiometric cells of 168 atoms, with no surface and no hydrogen of their own. A learned potential cooled each from a melt, at 10 K/ps from 1,900 to 700 K, at no pressure. r²SCAN relaxed the cells to zero pressure, though a cube keeps a shear stress of about 1 GPa, and aged them: it put a vacancy (neutral, and +2) or a proton at each O, or a hydride beside each metal atom, relaxed, undid that and relaxed again, and kept any form that was over 0.04 eV lower with no O–O or metal–metal bond. A wider search can still find lower ones. A sputtered or ALD film isn't made so, and its structure may differ.", "known_errors": "At 34 sites r²SCAN's search was repeated with twice the effort and another seed. Of their 60 forms, 49 kept their energy within 0.05 eV. Seven came out lower, by up to 0.4 eV (about 30% of r²SCAN's gap), and four higher, by up to 0.75. Forms in five compositions were relaxed again in cells eight times as large, in r²SCAN at the lower cutoff and with no new search. Some bare vacancies then gave their electrons to the band, and fell by 0.4 to 1.5 eV (30% of r²SCAN's gap or more), so the small cell can hold forms that a film wouldn't. They were all three neutral ones whose filled level lay within 0.3 eV of the conduction edge, three of 13 from there to 0.7, and seven of nine at +1 within 0.6, but none of 13 deeper forms. With electrons kept at the defect, 39 levels moved by 0.05 eV (root mean square; 4% of that gap), and 81 formation energies by 0.06, but 20 others, in which more than five atoms move over 0.5 Å, by 0.18 (15%). At the same structures, 16 r²SCAN levels differed in VASP by 0.04 eV, and 40 formation energies by 0.07 (root mean squares; 3 and 5% of the gap). From each method's conduction edge, 29 levels lay on average 0.57 eV higher in r²SCAN than in the RPA with G₀W₀'s edge, and 0.40 higher in HSE06 (19 and 14% of G₀W₀'s gap). DD-PBE0's and HISS's differed from the RPA's by 2 and 5% of it (root mean squares), though their gaps are 17% wider. Those tests were made before the hydroxyl was searched at −1. With about twice the starts its energy stayed within 0.05 eV at 17 of 24 sites, fell at six, by up to 0.3 eV (about 25% of r²SCAN's gap), and rose at one, by 0.4. A site then also starts from the whole cell's other minima, which lowered about one in eight, by a median of 0.3 eV and up to 1.2. Others may be missed by as much. In cells eight times as large, 20 forms with two electrons trapped beside one H were relaxed again too. Five of the nine whose filled level lay over r²SCAN's conduction edge or within 0.3 eV of it gave them to the band, but none of 11 deeper ones. With their electrons kept, their levels moved by 0.05 eV (root mean square; 3% of r²SCAN's gap). With the hydroxyl, 13 r²SCAN levels differed in VASP by 0.02 eV (2% of the gap), and 11 lay on average 0.57 eV over the RPA's, HSE06's 0.36 over, DD-PBE0's 0.04 under and HISS's 0.06 over (19, 12, 1 and 2% of G₀W₀'s gap). The correction for images puts its whole charge at the H, which by a model of two point charges lowers its level by about 0.02 eV.", "lab_check": "We found no measured thermodynamic level or formation energy of this defect in an amorphous film, so those and their trends with composition are unchecked. r²SCAN and HSE06 make H a shallow donor in crystalline ZnO, In₂O₃ and β-Ga₂O₃, as H or muonium is observed to be, while DD-PBE0 and HISS put its (+1/−1) level 0.3 eV under β-Ga₂O₃'s conduction edge. In dense amorphous InGaZnO₄ each method makes the lowest H⁺ stabler than the lowest H⁻ up to the conduction edge, in all eight cells, and in HSE06 no neutral atom was stable at any of 58 sites, as measured carriers and muons imply. A hydroxyl beside two trapped electrons, which was searched after that check, is stabler than the cell's lowest H⁺ at the edge in one of them in DD-PBE0 and HISS, and in none in r²SCAN or HSE06. With no bar set, H⁻'s filled level there (at the 50 or so sites where it stood out from the valence band) was on average 27% shallower in HSE06 than a measured state that grows with H but may be OH's, and 3 to 6% deeper in HISS and DD-PBE0. Five of hydrogen's harmonic wavenumbers in crystalline ZnO and In₂O₃ were 5.3% from measured ones in r²SCAN (root mean square, with the stretches' anharmonicity taken out), which just misses our bar of 5%. HSE06's gap of amorphous InGaZnO₄ is 21% under measured ones, and DD-PBE0's and HISS's are 8 to 9% over.", "cell": {"atoms": "In12 Ga36 Zn24 O96", "side_Å": 12.81, "film's_density_g/cm³": 5.48}, "site": "cell 2, site 142, an O that was chosen at random, apart from its cell's others", "cell's_gap_eV": {"r²SCAN": 1.63, "HSE06": 2.78, "DD-PBE0": 3.92, "HISS": 3.7, "HSE06, relaxed": 2.83}, "calculated_static_permittivity_in_the_correction": 11.3, "charges": [{"charge": "+1", "starting_structures": "59, of which 6 went to another place or bonding", "hydrogen_is": "a hydroxyl", "hydrogen": [{"nearest_O_Å": 1.0, "next_O_Å": 1.54, "between_those_O_Å": 2.53, "nearest_O's_metals": "Zn at 2.00 Å (4 O), Zn at 2.06 Å (4 O), In at 2.26 Å (5 O)", "Bader_charge_e": 0.62}], "from_the_chosen_site_Å": 2.92, "film's_change": {"furthest_move": "O by 0.87 Å", "move_over_0.5_Å": "1 O and 1 Ga", "bonds_broken": "1 Ga–O", "bonds_made": "2 Ga–O"}, "atoms_within_3.5_Å_xyz": "H 0.00 0.00 0.00; O -0.58 -0.33 -0.75; O 0.71 0.50 1.27; Zn -0.35 -2.31 -0.76; In -2.24 1.09 -0.13; Ga 1.36 -1.12 1.78; Zn 0.07 0.46 -2.54; O 1.45 -2.25 0.30; In 2.09 1.76 0.10; O 1.41 1.71 -1.86; Ga -0.10 1.76 2.39; O -1.82 1.22 2.02; O -1.12 2.80 -0.47; O 3.14 -0.09 0.46; Ga 3.01 -1.59 -0.71; O -1.65 1.37 -2.76", "H's_wavenumbers_cm⁻¹": [2983, 1220, 1054], "formation_energy_eV": {"r²SCAN": -0.89, "HSE06": -0.68, "DD-PBE0": -0.21, "HISS": -0.24, "HSE06, relaxed": -0.65}, "of_which_the_images'_correction_in_r²SCAN_eV": 0.1, "to_add_for_a_free_energy_eV": {"for its H, against 0.05 bar of H₂": {"100 °C": 0.44}}}, {"charge": "0", "searched_without": "any start from the hydroxyl beside trapped electrons, which with one electron may be a form too, and the lowest", "starting_structures": "2, of which 1 trapped their charge elsewhere in the film and 1 gave electrons to the conduction band", "no_form": "r²SCAN found none here, and the hybrids weren't tried."}, {"charge": "−1", "searched_as": "H⁻ on metal", "starting_structures": "45, of which 6 went to another place or bonding and 3 gave electrons to the conduction band", "hydrogen_is": "H on metal", "hydrogen": [{"nearest_O_Å": 2.56, "its_metals": "In at 1.80 Å (4 O), Zn at 2.19 Å (4 O)", "Bader_charge_e": -0.39}], "from_the_chosen_site_Å": 2.81, "film's_change": {"furthest_move": "O by 2.12 Å", "move_over_0.5_Å": "1 O", "bonds_broken": "1 In–O", "bonds_made": "2 Ga–O"}, "atoms_within_3.5_Å_xyz": "H 0.00 0.00 0.00; In -1.03 1.47 0.18; Zn 0.92 -1.84 -0.75; O 1.83 0.94 1.52; O -2.51 -0.03 -0.74; O 2.27 -0.74 -1.51; O -0.72 -2.09 -1.76; Zn 1.44 0.85 -2.38; Zn -2.56 -0.97 1.04; O -1.07 -2.04 1.93; O -0.74 1.78 2.35; Ga 2.30 -0.73 2.02; O -0.27 1.74 -2.63; O 0.07 3.19 -0.30; O 2.68 -1.92 0.70", "H's_wavenumbers_cm⁻¹": [1408, 777, 496], "highest_filled_Kohn–Sham_level_with_over_8%_on_H,_where_near_or_over_the_valence_edge_eV": {"HSE06": -2.72, "DD-PBE0": -3.67, "HISS": -3.45, "HSE06, relaxed": -2.55}, "formation_energy_eV": {"r²SCAN": 0.64, "HSE06": 0.39, "DD-PBE0": -0.11, "HISS": 0.01, "HSE06, relaxed": 0.35}, "of_which_the_images'_correction_in_r²SCAN_eV": 0.11, "a_lower_form_one_hop_away": {"hop": "from H on metal to a hydroxyl", "barrier_in_r²SCAN_eV": 0.88, "formation_energy_eV": {"r²SCAN": 0.55, "HSE06": 0.23, "DD-PBE0": -0.26, "HISS": -0.04, "HSE06, relaxed": 0.19}}, "to_add_for_a_free_energy_eV": {"for its H, against 0.05 bar of H₂": {"100 °C": 0.28, "250 °C": 0.4}}}, {"charge": "−1", "searched_as": "a hydroxyl beside two trapped electrons", "starting_structures": "91, of which 33 gave electrons to the conduction band, 4 trapped their charge elsewhere in the film and 13 went to another place or bonding", "hydrogen_is": "a hydroxyl", "hydrogen": [{"nearest_O_Å": 0.986, "next_O_Å": 1.85, "between_those_O_Å": 2.8, "nearest_O's_metals": "Zn at 2.04 Å (4 O), In at 2.19 Å (6 O), In at 2.33 Å (5 O)", "Bader_charge_e": 0.62}], "trapped_electrons": {"of_the_highest_filled_level": "In with 4 O has 32% (and gains 0.96 e), Zn with 4 O has 7% (and gains 0.09 e)", "closest_of_those_metals": "In–Zn at 3.06 Å, against 3.64 in the perfect film"}, "from_the_chosen_site_Å": 2.68, "film's_change": {"furthest_move": "O by 2.16 Å", "move_over_0.5_Å": "1 O and 1 In", "bonds_broken": "2 In–O and 1 Zn–O", "bonds_made": "2 Ga–O"}, "atoms_within_3.5_Å_xyz": "H 0.00 0.00 0.00; O -0.98 -0.10 -0.03; O 1.77 0.13 -0.49; Zn -1.84 1.74 -0.20; O 1.30 -1.27 1.99; In 1.72 -2.08 -0.20; Ga 1.59 0.56 -2.27; In -2.18 -0.60 1.73; In -2.01 -1.55 -1.53; O -0.46 -2.92 -1.07; O -0.59 3.07 0.31; O 0.32 1.82 -2.81; O -1.05 -0.65 -3.13; Zn 3.10 1.49 0.21; O -1.15 -2.40 2.21; O 1.68 1.94 2.38", "H's_wavenumbers_cm⁻¹": [3310, 987, 873], "trapped_electrons'_Kohn–Sham_level_eV": {"r²SCAN": -0.44, "HSE06": -1.05, "DD-PBE0": -2.02, "HISS": -1.53, "HSE06, relaxed": -1.13}, "formation_energy_eV": {"r²SCAN": 0.48, "HSE06": 0.15, "DD-PBE0": -0.31, "HISS": -0.09, "HSE06, relaxed": 0.12}, "of_which_the_images'_correction_in_r²SCAN_eV": 0.07, "to_add_for_a_free_energy_eV": {"for its H, against 0.05 bar of H₂": {"100 °C": 0.44}}, "relaxed_at_+1,_in_r²SCAN_at_the_lower_cutoff": {"over_the_form_given_at_+1_eV": 1.44, "film's_furthest_atom_from_its_first_place_Å": 2.07}}], "level_(+1/−1)_from_the_conduction_edge_eV": {"r²SCAN": 0.68, "HSE06": 0.41, "DD-PBE0": -0.05, "HISS": 0.08, "HSE06, relaxed": 0.39}, "that_level_with_each_form_at_−1_eV": {"searched as H⁻ on metal": {"r²SCAN": 0.76, "HSE06": 0.54, "DD-PBE0": 0.05, "HISS": 0.13, "HSE06, relaxed": 0.5}, "searched as a hydroxyl beside two trapped electrons": {"r²SCAN": 0.68, "HSE06": 0.41, "DD-PBE0": -0.05, "HISS": 0.08, "HSE06, relaxed": 0.39}}, "that_level_with_the_lower_forms_one_hop_away_eV": {"r²SCAN": 0.68, "HSE06": 0.41, "DD-PBE0": -0.05, "HISS": 0.08, "HSE06, relaxed": 0.39}, "stable_charge_at_the_conduction_edge,_before_any_hop": {"r²SCAN": "+1", "HSE06": "+1", "DD-PBE0": "−1", "HISS": "+1", "HSE06, relaxed": "+1"}, "those_methods_agree_on_it": false, "notes": ["In the first form at −1, the film doesn't go back once the defect is undone, but in r²SCAN stays 0.29 eV over where it began.", "In the second form at −1, the film doesn't go back once the defect is undone, but in r²SCAN stays 0.29 eV over where it began."], "note_on_the_runs": "A run of rough relaxations has up to four, with the time of all and the steps of the longest.", "run_times": ["rough r²SCAN relaxations of a search, in our DFT code, 34 runs (168 to 169 atoms): 31 to 601 s each on 8 vCPUs (AMD EPYC, Intel Xeon).", "relaxations with a learned potential, and not DFT, 2 runs (169 atoms): 6 s each on one shared H100.", "r²SCAN relaxation and single point, in our DFT code, 7 runs (168 to 169 atoms): 171 to 427 s each on 8 vCPUs (AMD EPYC, Intel Xeon).", "single points in HSE06, DD-PBE0, HISS, with the search for lower states, in our DFT code, 3 runs (168 to 169 atoms): 37 to 48 s each on one H200.", "HSE06 relaxation and single point, in our DFT code, 2 runs (169 atoms): 22 to 24 s each on one H200.", "r²SCAN force constants by finite differences, in our DFT code, 3 runs (169 atoms): 201 to 350 s each on 8 vCPUs (AMD EPYC).", "the molecule H₂ in each method, in our DFT code (2 atoms): 68 s on one H200.", "rough r²SCAN relaxations of a search, in our DFT code, 26 runs (168 to 169 atoms): 161 to 2,707 s each on 4 vCPUs (AMD EPYC, Intel Xeon).", "single points in HSE06, DD-PBE0, HISS, with the search for lower states, in our DFT code (169 atoms): 53 s on one H100.", "HSE06 relaxation and single point, in our DFT code, 2 runs (168 to 169 atoms): 20 to 25 s each on one H100.", "single points in r²SCAN, HSE06, DD-PBE0, HISS, with the search for lower states, in our DFT code (168 atoms): 127 s on one H200.", "single points in HSE06, with the search for lower states, in our DFT code (168 atoms): 43 s on one H200."]}